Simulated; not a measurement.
{"formula": "Li10Zn3Ge4O16", "space_group": "P1", "property": "spin–orbit splittings at the band edges", "method": {"name": "r²SCAN with spin–orbit coupling", "program": "dft", "known_error": "In our tests on 11 semiconductors with no atom heavier than tellurium, r²SCAN's split-off energies were typically 5% under the measured ones (in Carrier and Wei, arXiv:cond-mat/0403409), while its gaps are usually too narrow, and its spin splittings have had only one test against measurement (Sakano et al., arXiv:1205.3005)."}, "notes": ["The bands, and so the gap, were made self-consistent with spin–orbit coupling, with no atom moved.", "The remaining notes are on the crystal's structure and ground state.", "The gap in r²SCAN is typically 20 to 30% too narrow, by our tests."], "caution": "The crystal's structure or ground state is in some doubt; see the notes after the results.", "values": {"r²SCAN_gap_without_the_coupling_eV": 3.96, "r²SCAN_gap_with_the_coupling_eV": 3.96, "valence_top_at": "Γ", "conduction_bottom_at": "Γ", "valence_spin_splitting_meV": 0, "valence_spin_splitting_coefficient_α_eV_Å": "under 0.05", "conduction_spin_splitting_meV": 0, "conduction_spin_splitting_coefficient_α_eV_Å": "under 0.05"}, "structure": {"cell": {"a": 5.175, "b": 6.303, "c": 10.817, "alpha": 89.91, "beta": 90.3, "gamma": 89.98}, "sites": [["Li", "1a", 0, 0, 0], ["Li", "1a", -0.0012, 0.2436, 0.7628], ["Li", "1a", 0.1171, 0.4976, 0.5044], ["Li", "1a", 0.1495, 0.2621, 0.2732], ["Li", "1a", 0.4311, 0.9709, 0.1756], ["Li", "1a", 0.4692, 0.5193, 0.1781], ["Li", "1a", 0.4881, 0.7448, 0.415], ["Li", "1a", 0.61, 0.7637, 0.9235], ["Li", "1a", 0.6209, 0.994, 0.6747], ["Li", "1a", 0.7703, 0.1904, 0.1513], ["Zn", "1a", -0.005, 0.5047, 1.0052], ["Zn", "1a", 0.122, 0.0043, 0.506], ["Zn", "1a", 0.619, 0.5011, 0.6723], ["Ge", "1a", 0.1223, 0.7473, 0.7522], ["Ge", "1a", 0.49, 0.2506, 0.9289], ["Ge", "1a", 0.6232, 0.2479, 0.4235], ["Ge", "1a", 0.9588, 0.7605, 0.2547], ["O", "1a", 0.0048, 0.7564, 0.9038], ["O", "1a", 0.0067, 0.5203, 0.6759], ["O", "1a", 0.009, 0.9757, 0.676], ["O", "1a", 0.0612, 0.9954, 0.1788], ["O", "1a", 0.0846, 0.5296, 0.1787], ["O", "1a", 0.0941, 0.75, 0.4043], ["O", "1a", 0.1476, 0.2554, 0.928], ["O", "1a", 0.4635, 0.7457, 0.7552], ["O", "1a", 0.5043, 0.473, 0.5024], ["O", "1a", 0.5084, 0.0228, 0.5034], ["O", "1a", 0.5179, 0.2487, 0.2693], ["O", "1a", 0.605, 0.2459, 0.7769], ["O", "1a", 0.6064, 0.4759, 0.0098], ["O", "1a", 0.6048, 0.0342, 0.0148], ["O", "1a", 0.6235, 0.7527, 0.2546], ["O", "1a", 0.9648, 0.2512, 0.4276]], "relaxed_in": "r²SCAN", "starting_structure": "a calculated one from the Materials Project"}, "ground_state": {"method": "r²SCAN", "program": "dft", "energy_above_hull_meV_per_atom": 14, "magnetic_order": "none"}, "notes_on_the_results": {"notes": ["Without the coupling, neither edge is a threefold level that lies clear of the other bands, so no split-off energy is given.", "Spins at the valence edge: the band's two branches lie within 1 meV of each other. Near Γ they have no splitting that is linear in k, or one with a coefficient under 0.05 eV Å. The fit gives about 0.018, which is too small to be resolved here.", "Spins at the conduction edge: the band's two branches lie within 1 meV of each other. Near Γ they have no splitting that is linear in k, or one with a coefficient under 0.05 eV Å.", "The remaining notes are on the crystal's structure and ground state.", "Learned potentials relaxed some other structures of this formula and put them higher, and DFT didn't calculate them, so one may still be lower."]}, "run_times": {"this_property": ["r²SCAN+SOC single point with band energies (33 atoms, 30 k-points, with a search for the band edges over many further k-points): 3.1 min on 16 vCPUs (Intel Xeon)."]}}